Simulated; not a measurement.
{"formula": "Cu2Ga2Se3S", "space_group": "C2", "property": "core-level binding energy in X-ray photoemission", "of": {"line": "Se 3d5/2"}, "method": {"name": "HSE06 without the valence electrons' spin–orbit coupling, with a core electron taken out of one atom in a supercell of 48 atoms, and the valence electrons relaxed (ΔSCF)", "program": "dft", "known_error": "In our tests without moments, this calculation in HSE06 put 15 measured lines of elements past Ti too low by 0.4 to 2.8 eV, so only differences between one element's crystals should be set against measurements."}, "notes": ["The hole leaves the supercell charged. The DFT code adds 0.23 eV for its periodic images, with the electrons' permittivity of 8.8 to 9.0 that it gives in r²SCAN.", "Counted from the valence band's top, an energy tells as much of that top as of the atom's charge, and a spectrum that is counted from the Fermi level would lie higher.", "The sites of Se are numbered as the structure lists them, and a value without a site is the mean over its atoms.", "The energies are the calculation's own, with no measured line to set their scale. In the supercell, the DFT code's search for a lower state of the electrons was off. Satellites, vibrations and surfaces are left out.", "The remaining notes are on the crystal's structure and ground state.", "r²SCAN puts Cu's and Ag's filled d levels too high, so such a compound's gap is typically 0.6 to 1.1 eV too narrow, and can close."], "structure": {"cell": {"a": 12.236, "b": 5.542, "c": 5.526, "beta": 116.53}, "sites": [["Cu", "4c", 0.1177, 0, 0.8518], ["Ga", "4c", 0.1232, 0.4804, 0.3787], ["Se", "2a", 0, 0.7396, 0], ["Se", "4c", 0.2502, 0.735, 0.7568], ["S", "2b", 0, 0.2409, 0.5]], "relaxed_in": "r²SCAN", "starting_structure": "a calculated one from the Open Quantum Materials Database"}, "values": {"binding_energy_from_the_valence_band_top_eV": 53.42, "binding_energy_from_the_valence_band_top_by_site_eV": {"Se1": 53.41, "Se2": 53.42}, "counted_from": "the valence band's top"}, "ground_state": {"method": "r²SCAN", "program": "dft", "energy_above_hull_meV_per_atom": 4, "magnetic_order": "none"}, "notes_on_the_results": {"notes": ["The same calculation in plain r²SCAN gives a mean of 54.99 eV. Part of that difference is the core's own, and alike in all of the element's crystals."]}, "run_times": {"this_property": ["HSE06 single point (8 atoms, 48 k-points): 14 s on 16 vCPUs (AMD EPYC).", "r²SCAN DFPT permittivity and Born charges with their ground state (8 atoms, 200 k-points, further k-points of its own for the field's response): 97 s on 16 vCPUs (AMD EPYC).", "pydefect, image-charge correction: 1 s on 4 vCPUs (Intel Xeon).", "HSE06 ΔSCF core-level binding energy from a ground state and a spin-polarised core-hole run, 2 runs (48 atoms, 8 k-points): 33 to 64 min each on 32 vCPUs (AMD EPYC).", "r²SCAN single point (8 atoms, 48 k-points): 5 s on 4 vCPUs (AMD EPYC).", "r²SCAN ΔSCF core-level binding energy from a ground state and a spin-polarised core-hole run, 2 runs (48 atoms, 8 k-points): 2.0 to 2.2 min each on 16 vCPUs (AMD EPYC).", "Together these used 54 vCPU-hours."]}}